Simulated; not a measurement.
{"formula": "Al4C2SeS", "space_group": "I-4", "property": "point defect", "of": {"defect": "F on S's site"}, "method": {"name": "HSE06 supercell at one k-point, with the atoms held where r²SCAN left them after a search in PBEsol, and corrected for its size", "program": "VASP 6.6.1, with our DFT code for the band gap and the permittivities, and pydefect 0.10.1 for the correction", "known_error": "Twenty donors' levels were 0.13 eV from measured ones on average, but the eight deeper than 0.1 eV were 0.3 off and the worst 1.2."}, "notes": ["Charges from +1 to −1 were calculated, in a supercell of 64 atoms whose images lie 10.2 Å apart. There, at one mean-value k-point, away from Γ, VASP relaxed eight defect structures with PBEsol, and then, with r²SCAN, the best at each charge that the defect held. A relaxation stops, often at its first step in the second functional, once it is predicted to gain under 4 meV more in the first or 8 meV in the second, and that gain is counted. One that runs out of steps may have up to 50 meV left. The size correction (after Kumagai and Oba) uses a static permittivity of 9.1 to 10.9 by axis.", "Only the nearest neighbours are listed, so longer bonds may be left out.", "A shallow level's depth isn't the hybrid's own, since the model takes its mass and permittivity from the study in r²SCAN.", "The remaining notes are on the crystal's structure and ground state.", "The gap in r²SCAN is typically 20 to 30% too narrow, by our tests."], "structure": {"cell": {"a": 5.099, "c": 9.741}, "sites": [["Al", "8g", 0.1685, 0.2448, 0.1273], ["C", "2a", 0, 0, 0], ["C", "2c", 0, 0.5, 0.25], ["Se", "2b", 0, 0, 0.5], ["S", "2d", 0, 0.5, 0.75]], "relaxed_in": "r²SCAN", "starting_structure": "a calculated one from the Open Quantum Materials Database"}, "values": {"host_band_gap_eV": 2.29, "stable_charges": [1, 0], "transition_levels": [{"charges": "+1/0", "above_valence_band_eV": 2.24, "below_conduction_band_eV": 0.04, "kind": "shallow donor"}]}, "ground_state": {"method": "r²SCAN", "program": "our DFT code", "energy_above_hull_meV_per_atom": 8, "magnetic_order": "none"}, "notes_on_the_results": {"notes": ["VASP then ran HSE06 on three of the defect's structures and on the perfect cell, with the atoms held. Those are the states that were stable in r²SCAN or might become so, and the hybrid hasn't tested any other charge. The valence-band top is the perfect cell's highest level, moved by r²SCAN's step from its k-point to the true top, and the gap of 2.3 eV is HSE06's by our DFT code.", "As the Fermi level rises through the gap, the defect's charge goes from +1 to 0. (+1/0) is shallow: no deeper state of its electron was found, and a hydrogen-like model with a calculated band mass of 0.32 free-electron masses binds it by roughly 0.042 eV. No negative state was found to be stable in the gap.", "Counting from the valence-band top, the study from r²SCAN's energies, in the same gap, has (+1/0) shallow, about 0.042 eV from the conduction-band bottom by a hydrogen-like model.", "At a charge of +1, it has 2 Al at 1.94 Å, where S had 4 Al at 2.42 Å (of which 2 Al are now 3.22 to 3.26 Å away), and lies 0.7 Å off the site."]}, "run_times": {"this_property": ["Our DFT code, r²SCAN single point (8 atoms, 75 k-points): 5 s on 4 vCPUs (AMD EPYC).", "Our DFT code, HSE06 single point with band energies (8 atoms, 75 k-points, bands at 2 k-points): 40 s on 16 vCPUs (AMD EPYC).", "Our DFT code, r²SCAN single point with band energies (8 atoms, 128 k-points, bands at 4 k-points): 7 s on 4 vCPUs (AMD EPYC).", "Our DFT code, r²SCAN DFPT Γ-point phonons, permittivity and Born charges with their ground state (8 atoms, 128 k-points, further k-points of its own for the field's response): 23 s on 16 vCPUs (AMD EPYC).", "pydefect, finite-size charge corrections, 10 runs: 2 to 3 s each on 4 vCPUs, summing to 22 s.", "Its runs, timed or not, include those on the perfect crystal, and the semilocal search for the defect's structures."]}}